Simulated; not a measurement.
{"property": "binding of a point defect to a dislocation", "host": "ZnSe", "host_structure": "zinc-blende", "dislocation": "perfect screw dislocation", "burgers_vector": "1/2⟨110⟩, 4.01 Å long", "line": "⟨110⟩", "form": "another bonding, which relaxed from the start 'glide set, reconstructed with a double period'", "defect": "Ga in place of Zn", "series": ["Substitutes for Zn, and its vacancy, at the perfect screw dislocation (glide set) in ZnSe, by defect", "Ga in place of Zn at the dislocations of ZnSe, by dislocation"], "definition": "The defect's energy in the perfect crystal less that at its best place found at the core, each over the same cell without it, so that a positive value means attraction. The defect is defined by the atoms added and removed, and may take any shape. The main value has the Fermi level at the middle of each method's own gap, and on each side the charge that HSE06 makes stable there, among those found. The cores' own bands keep their filling.", "cell": "A periodic cell of 576 atoms, 16.0 Å long along the line, has two straight dislocations of opposite sign. Each lies 20 Å from the nearest other, and the cell was strained to cancel its mean stress, except along the line. They were begun undissociated, and the cell is too small for widely split partials. One dislocation takes the defect.", "method": "Plane-wave PAW DFT in our DFT code, at 0 K, with no vibrations or spin–orbit coupling. Every run has a cutoff of 330 eV (the middle of its fade, and below the program's default for many elements), with our DFT code's larger frozen core for Se, and Gaussian smearing of 0.01 eV. r²SCAN relaxed the structures, at its own lattice. The values in HSE06 and a dielectric-dependent r²SCAN hybrid (15.6% exact exchange, which is 1/ε∞ in r²SCAN) are single points on those. Each supercell's energy follows our DFT code's search for lower electronic states, magnetic ones included. The reference is a perfect supercell of 576 atoms with the same length along the line. Forces are under 0.02 eV/Å, at the k-point (¼, ¼, ¼). Charged cells have Kumagai and Oba's correction, with r²SCAN's static permittivity (a mean of 9.5), and the two cells are aligned by the potential at the atoms farthest from the cores. A charge counts only where our own test finds its carriers bound to the defect, and not spread through the cell or along a core. A carrier that only a hybrid's own relaxation would trap is missed.", "search": "At the core the learned potential PET-MAD made 56 relaxations, from unlike sites and from random leaps. At each charge of the main search another learned potential relaxed 36 starts. DFT relaxed 21 structures: the lowest of those and some sites picked for their strain or bonding, and at other charges its own lowest and some with a bond opened. The perfect crystal was searched likewise, with 9 in DFT.", "known_errors": "This kind of calculation missed its small check against measurements. In Si, r²SCAN binds neutral O 44% and neutral B 90% more strongly than measured, and neutral Au 53% more weakly, though measurements average over sites. A weaker check of sites, mostly against images of nitride alloys, passed with 9 of 10: in eight cases in GaN, AlN and diamond (four from one experiment) r²SCAN puts the solute on the observed side of the core, as its size alone would, and in GaN it picks the dislocation that gathers more Al, but not the one that gathers more Mg. Binding energies in other hosts, and the charge levels, are unchecked. In 15 repeats, a cell with 1.8 times the atoms changed r²SCAN's binding by 0.025 eV (3%) on average, and by up to 0.08 eV (20%) for a charged dopant in GaAs. In 5, a longer line changed it by 0.016 eV (1%) on average. In 29 random cases, two searches from different seeds, one twice as wide and neither with exchanges of atoms, gave main values within 0.05 eV in 25. For a vacancy and an interstitial in SiC they differed by 0.6 and 0.7 eV (19 and 66%). In 6 cases the energy at some charge differed by over 0.1 eV, so the other charges and the levels are less sure. On 67 bindings in 14 semiconductors, r²SCAN in VASP differed by 0.024 eV (2%) on average, and at most by 0.18 eV (43%), for Cu in InP. That leaves out five in which VASP ended in another spin state, and those in which it gave no value. In 58 tests of r²SCAN, PBEsol and RPBE on small cells, these settings gave forces within 0.5% of those at 600 eV with the default cores.", "doubts": ["Some of these results are doubtful; see the notes after them."], "charge": {"at_the_core": 1, "in_the_perfect_crystal": 1}, "binding_energy_eV": {"r²SCAN": 0.26, "HSE06": 0.25, "dielectric-dependent r²SCAN hybrid": 0.27}, "agreement": "All find attraction. They span 0.02 eV, or 8% of their mean size.", "by_charge": {"+1": {"r²SCAN at the core": "4 Se at 2.36–2.47 Å, 0.0 μB", "r²SCAN in the perfect crystal": "4 Se at 2.43 Å, 0.0 μB", "binding_eV": {"r²SCAN": 0.26, "HSE06": 0.25}}, "0": {"r²SCAN at the core": "3 Se + 1 Zn at 2.39–2.98 Å, 1.0 μB", "r²SCAN in the perfect crystal": "leaves electrons in a band"}, "−1": {"r²SCAN at the core": "1 Zn + 3 Se at 2.38–2.67 Å, 0.0 μB", "r²SCAN in the perfect crystal": "3 Se + 3 Zn at 2.62–2.88 Å, 0.0 μB, and metastable, as freeing carriers to a band gains 0.54 eV"}, "−3": {"r²SCAN at the core": "leaves electrons in a band", "r²SCAN in the perfect crystal": "leaves electrons in a band"}}, "charge_levels": {"about": "Transitions between the charges that count, in eV above the perfect crystal's valence edge, so with no shallow, hydrogen-like ones. HSE06 has only the charges that r²SCAN makes stable, or nearly so, in or near its gap, at the core or in the crystal. The core's are given only within the window in which the clean core stays neutral, as judged by the clean array's bands and by opening or forming a bond to trap two carriers, with like trials of one. Here it's narrowed by a deeper trap, which separate runs found by relaxing a guest's charged form without the guest.", "r²SCAN": {"crystal's_gap": 1.88, "in_the_perfect_crystal": "none found", "window": [0.12, 1.77], "at_the_core": {"+1/−1": 1.28}, "binding_eV_with_the_Fermi_level_at_the_window's_ends": [0.26, 1.23]}, "HSE06": {"crystal's_gap": 2.42, "in_the_perfect_crystal": "none found", "window": [0.4, 2.31], "at_the_core": {"+1/−1": 1.73}, "binding_eV_with_the_Fermi_level_at_the_window's_ends": [0.25, 1.41]}}, "by_place": {"about": "r²SCAN's binding at each unlike place that it relaxed, with the charge +1 there and in the perfect crystal.", "columns": ["x from the core's middle (Å)", "y", "the clean site's volume (% over the crystal's)", "nearest atoms", "binding (eV)"], "rows": [[4.1, -3.2, 0.0, "4 Se at 2.36–2.47 Å", 0.26], [2.8, 0.0, 0.1, "4 Se at 2.37–2.53 Å", 0.2], [0.6, -3.1, 1.2, "4 Se at 2.39–2.47 Å", 0.16], [9.9, -9.7, 0.2, "4 Se at 2.43–2.44 Å", 0.01, "between the dislocations"], [-0.7, 0.2, 11.8, "4 Se at 2.34–2.59 Å", -0.04], [-2.2, 3.6, -1.8, "4 Se at 2.42–2.44 Å", -0.06]]}, "structures_in_r²SCAN": {"about": "Of the main states. Atoms are given in Å from the guest, with z along the line, and at the core y normal to {111}. The crystal's nearest neighbours are 2.45 Å apart. A Löwdin charge depends on its basis, and suits only a comparison of the two places.", "clean_core": {"period_ang": 4.01, "in_8.01_ang_of_line": {"rings_of_3_4_5_or_7_atoms": {}, "atoms_without_their_four_usual_neighbours": {"Se bonded to 3 Zn": 2, "Zn bonded to 3 Se": 2}}, "shortest_and_longest_bonds_ang": {"Zn–Se": [2.31, 2.59]}, "least_and_greatest_bond_angle_deg": [86, 135]}, "at_the_core": {"ang_from_the_core's_middle": 5.2, "clean_site's_Voronoi_volume_percent_over_the_crystal's": 0.0, "clean_site's_neighbours": {"Se": 4}, "electron's_potential_energy_at_the_clean_site_over_the_far_atoms'_eV": 0.11, "nearest_atoms": "4 Se at 2.36–2.47 Å", "ang_off_its_site": 0.08, "host_atoms_that_moved_over_0.3_bonds": 1, "Lowdin_charge_e": 0.25, "moment_added_to_the_cell_muB": 0.0, "charge_correction_eV": 0.08, "atoms": ["Ga 0.00 0.00 0.00", "Se -0.08 2.32 0.42", "Se 1.15 -0.84 -1.96", "Se -2.31 -0.79 -0.32", "Se 1.11 -0.83 2.04", "Zn -1.34 3.21 -1.45", "Zn -3.49 0.15 1.67", "Zn 3.47 0.05 -1.76", "Zn 2.17 3.25 0.53", "Zn -0.06 0.04 -3.99", "Zn 1.13 -3.31 1.96", "Zn -2.33 -3.26 -0.30", "Zn 1.14 -3.33 -2.04", "Zn -0.06 0.06 4.08", "Zn 3.45 0.05 2.23", "Zn -3.51 0.11 -2.41", "Se -0.06 2.44 -3.55", "Se -2.33 -0.79 3.66"]}, "in_the_perfect_crystal": {"nearest_atoms": "4 Se at 2.43 Å", "ang_off_its_site": 0.0, "host_atoms_that_moved_over_0.3_bonds": 0, "Lowdin_charge_e": 0.26, "moment_added_to_the_cell_muB": 0.0, "charge_correction_eV": 0.08, "atoms": ["Ga 0.00 0.00 0.00", "Se 0.00 2.43 0.00", "Se -2.29 -0.81 0.00", "Se 1.15 -0.81 -1.99", "Se 1.15 -0.81 1.99", "Zn 3.51 0.02 -1.99", "Zn 3.51 0.02 1.99", "Zn -3.48 0.02 -2.05", "Zn 2.36 3.28 0.00", "Zn 1.15 -3.32 -1.99", "Zn -1.18 3.28 -2.05", "Zn -0.03 0.02 -4.04", "Zn -3.48 0.02 2.05", "Zn -1.18 3.28 2.05", "Zn 1.15 -3.32 1.99", "Zn -2.30 -3.32 0.00", "Zn -0.03 0.02 4.04"]}}, "notes_on_the_results": {"doubts": ["Atoms over two bonds from the defect moved by up to 1.1 Å, so the core has shifted or been rebuilt, and the value holds for one defect in each 16 Å of line."]}, "run_times": ["r²SCAN relaxation of the host alone in the dipole's cell, with a search for lower electronic states, in our DFT code (576 atoms): 44 s on one H100.", "a search of a defect's sites and shapes, with the learned potential PET-MAD, 2 runs (576 atoms): 214 to 373 s each on 16 vCPUs (AMD EPYC, AMD EPYC 9755).", "r²SCAN relaxation of the defect in the dipole's cell, with a search for lower electronic states, in our DFT code, 21 runs (576 atoms): 44 to 117 s each on one H100.", "relaxations with a learned potential, and not DFT, 8 runs (576 atoms): 3 to 12 s each on one shared H100.", "r²SCAN relaxation of the host after the guest has left, in the dipole's cell, with a search for lower electronic states, in our DFT code, 3 runs (576 atoms): 44 to 53 s each on one H100.", "HSE06 single point of the defect in the dipole's cell, with a search for lower electronic states, in our DFT code, 2 runs (576 atoms): 101 to 102 s each on one H100.", "HSE06 single point of the host alone in the dipole's cell, with a search for lower electronic states, in our DFT code (576 atoms): 98 s on one H100.", "r²SCAN relaxation of carriers that the clean core traps, in the dipole's cell, with a search for lower electronic states, in our DFT code, 8 runs (576 atoms): 47 to 140 s each on one H100.", "dielectric-dependent r²SCAN hybrid single point of the defect in the dipole's cell, with a search for lower electronic states, in our DFT code (576 atoms): 134 s on one H100.", "dielectric-dependent r²SCAN hybrid single point of the host alone in the dipole's cell, with a search for lower electronic states, in our DFT code (576 atoms): 144 s on one H100.", "r²SCAN relaxation of the host alone in the perfect supercell, with a search for lower electronic states, in our DFT code (576 atoms): 46 s on one H100.", "r²SCAN relaxation of the defect in the perfect supercell, with a search for lower electronic states, in our DFT code, 9 runs (576 atoms): 44 to 193 s each on one H100.", "HSE06 single point of the defect in the perfect supercell, with a search for lower electronic states, in our DFT code, 2 runs (576 atoms): 100 s each on one H100.", "HSE06 single point of the host alone in the perfect supercell, with a search for lower electronic states, in our DFT code (576 atoms): 96 s on one H100.", "dielectric-dependent r²SCAN hybrid single point of the defect in the perfect supercell, with a search for lower electronic states, in our DFT code (576 atoms): 130 s on one H100.", "dielectric-dependent r²SCAN hybrid single point of the host alone in the perfect supercell, with a search for lower electronic states, in our DFT code (576 atoms): 143 s on one H100."]}